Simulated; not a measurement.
{"reaction": "SbCl3(OH2) → SbCl3 + H2O", "what": "Loss of OH2 from aquatrichloroantimony as a neutral molecule, in the gas", "ligands": {"OH2": "aqua"}, "about": "Each species is calculated as one uncharged molecule in vacuum, in its lowest form found, whatever its form in a real solid, liquid or vapour. Molecules are chosen to fill series, and some have never been made.", "series": ["Loss of OH2 from MCl3(OH2) as a neutral molecule, in the gas", "Loss of L from SbCl3L as a neutral molecule, in the gas"], "method": {"program": "The DFT code, in Gaussian basis sets, with all electrons and scalar relativity (X2C).", "structures": "Shapes, conformers and spins were searched with the learned potential OrbMol-v2. The lowest few of each spin were then relaxed in PBE0-D3(BJ), which also gave the harmonic vibrations. That used x2c-TZVPPall on C and H, and the energies' basis on other atoms.", "energies": "Single points on those structures, each with a search for lower electronic states, in x2c-TZVPPall (quadruple zeta from K on) with added diffuse functions, and with no counterpoise correction. Open shells are unrestricted, and so is a singlet where that lowers it. Each species has the spin that is lowest in ωB97M-V, which is the main method. ωB97M(2) is a double hybrid.", "CCSD(T)": "On restricted Hartree–Fock orbitals, in x2c-TZVPPall, plus MP2's change on going to x2c-QZVPPall with added diffuse functions. Hf to Hg instead have cc-pwCVTZ-PP and cc-pwCVQZ-PP, with core potentials. The valence is correlated, with any shells just under it, and the rest is frozen. It isn't extrapolated to a complete basis.", "thermal_terms": "An ideal gas at 1 bar, of rigid rotors with PBE0-D3(BJ)'s unscaled harmonic vibrations. The entropy of modes under about 100 cm⁻¹ is damped by Grimme's formula. Only one conformer counts, so entropies and free energies of floppy molecules are rough. All the methods share these terms, and the spin–orbit shift.", "charges_and_bond_orders": "Intrinsic charges and spin populations come from the DFT code's own form of intrinsic atomic orbitals, and bond orders are Wiberg–Mayer indices in similar orbitals.", "spin_orbit_coupling": "Its shift is that of self-consistent two-component PBE0, in a triple-zeta basis with spin–orbit core potentials on heavy atoms. A light degenerate radical has its first-order lowering instead, and a free F, Cl or Br atom has its hydride's shift plus that lowering (an atom's from the DFT code's built-in PBE atom)."}, "check_against_measurements": "This reaction counts as unchecked, as the check had too few cases like it. On 25 measured binding enthalpies of neutral ligands (mostly CO on transition metals, and amines and ethers on group 13), ωB97M-V is off by a mean of 13 kJ/mol (12%), and misses the marks that were set beforehand.", "check_of_the_search": "Of 139 random reactions that were searched again, with 2.5 times the effort and other random starts, 0 of 263 species and 2 of 32 saddles came out over 4 kJ/mol lower. The largest fall in a barrier was 41 kJ/mol (13%). The reaction enthalpies moved by a mean of 0.1 kJ/mol (0.04%). That leaves out 1 whose repeat hadn't ended.", "products_less_reactants": {"enthalpy_at_298_K_kJ_per_mol": {"ωB97M-V": 30.1, "PBE0-D3(BJ)": 29.3, "r²SCAN-D4": 30.7, "ωB97M(2)": 27.6, "CCSD(T)": 25.7}, "agreement": "The 5 values agree on its sign. They span 5 kJ/mol, or 17% of ωB97M-V's.", "its_parts_kJ_per_mol": {"ωB97M-V electronic energy": 36.3, "spin–orbit shift": -0.2, "PBE0-D3(BJ) zero-point energy": -7.0, "heating to 298 K": 0.9}, "PBE0-D3(BJ)_entropy_at_298_K_J_per_mol_K": 118, "ωB97M-V_Gibbs_energy_at_1_bar_kJ_per_mol": {"298 K": -5, "500 K": -30, "700 K": -54}, "D3(BJ)_dispersion's_part_of_PBE0's_value_kJ_per_mol": 6.8}, "the_broken_bond_in_PBE0-D3(BJ)": {"ligand": "OH2", "binds": "not bonded to the centre", "distances_Å": {"Sb–O": 2.757}, "bond_order": 0.1, "ligand's_intrinsic_charge_e": 0.04, "ligand's_Bader_charge_e": 0.02, "electronic_energy_to_part_the_unrelaxed_fragments_kJ_per_mol": 38, "their_relaxation_afterwards_kJ_per_mol": {"the rest": -2, "the ligand": 0}}, "ceilings_on_the_rate": {"method": "A rough ceiling, as no path was searched: the equilibrium constant, times the rate at which the two products would rejoin if every collision of hard spheres 5 Å across did so, and at most kT/h. A barrier to rejoining, a change of spin or the need to line up makes the real rate lower, perhaps by powers of ten. It's the forward rate alone, in the high-pressure limit, so a small molecule at a reactor's pressure can be far slower, and a surface far faster. The rates aren't checked against measurements, and an error of 10 kJ/mol changes one 8-fold at 300 °C. The methods share their entropies, whose error can be tenfold too, and isn't in the spread.", "200 °C": {"log10_of_the_rate_per_s": {"ωB97M-V": 12.9, "PBE0-D3(BJ)": 13.0, "r²SCAN-D4": 12.9, "ωB97M(2)": 13.0, "CCSD(T)": 13.0}, "spread_across_methods_in_powers_of_ten": 0.1, "at the cap that kT/h sets": ["PBE0-D3(BJ)", "ωB97M(2)", "CCSD(T)"], "in_ωB97M-V": {"set_by": "the products' parting", "ΔH_kJ_per_mol": 28, "log10_of_the_prefactor_of_exp(−ΔH/RT)_per_s": 16.0}}, "300 °C": "In every method it's at the cap that kT/h sets, 10^13.1 per s, so the energies don't limit it.", "400 °C": "In every method it's at the cap that kT/h sets, 10^13.1 per s, so the energies don't limit it."}, "species": [{"species": "SbCl3(OH2)", "name": "aquatrichloroantimony", "formula": "H2Cl3OSb", "spin": "singlet", "starts_relaxed": {"by the learned potential": 40, "by DFT, until clearly higher": 5}, "in_PBE0-D3(BJ)": {"bonds_to_the_centre": [{"ligand": "Cl", "count": 3, "distances_Å": {"Sb–Cl": 2.358}, "bond_order": 0.82, "relaxed_force_constant_N_per_m": 196, "ligand's_intrinsic_charge_e": -0.39}, {"ligand": "OH2", "count": 1, "binds": "not bonded to the centre", "distances_Å": {"Sb–O": 2.757}, "bond_order": 0.1, "ligand's_intrinsic_charge_e": 0.04}], "angles_degrees": {"Cl–Sb–Cl": [95, 98]}, "centre's_charge_e": {"intrinsic": 1.11, "Bader": 1.66}, "dipole_moment_D": 3.1, "highest_filled_level_eV": -8.32, "orbital_gap_eV": 6.44, "zero_point_energy_kJ_per_mol": 72.6, "entropy_at_298_K_J_per_mol_K": 408, "strongest_harmonic_infrared_bands_[cm⁻¹,km/mol]": [[169, 46], [339, 226], [417, 334], [1640, 56], [3915, 80]], "atoms_Å": "Sb 0.000 0.000 0.000; Cl -2.114 0.377 -0.972; Cl 0.651 2.263 -0.056; Cl -0.808 -0.052 2.212; O 2.319 -0.002 1.490; H 2.591 0.917 1.410; H 1.974 -0.083 2.384"}}, {"species": "SbCl3", "name": "antimony trichloride", "formula": "Cl3Sb", "spin": "singlet", "starts_relaxed": {"by the learned potential": 16, "by DFT, until clearly higher": 3}, "in_PBE0-D3(BJ)": {"bonds_to_the_centre": [{"ligand": "Cl", "count": 3, "distances_Å": {"Sb–Cl": 2.334}, "bond_order": 0.87, "relaxed_force_constant_N_per_m": 217, "ligand's_intrinsic_charge_e": -0.36}], "angles_degrees": {"Cl–Sb–Cl": [97]}, "centre's_charge_e": {"intrinsic": 1.07, "Bader": 1.61}, "dipole_moment_D": 2.52, "highest_filled_level_eV": -8.58, "orbital_gap_eV": 6.59, "zero_point_energy_kJ_per_mol": 8.9, "entropy_at_298_K_J_per_mol_K": 338, "strongest_harmonic_infrared_bands_[cm⁻¹,km/mol]": [[120, 2], [149, 4], [361, 160], [384, 23]], "atoms_Å": "Sb 0.000 0.000 0.000; Cl -1.268 1.504 1.255; Cl 0.190 1.301 -1.928; Cl 2.081 0.519 0.920"}}, {"species": "H2O", "name": "water", "formula": "H2O", "smiles": "O", "spin": "singlet"}], "notes_on_the_results": {"remarks": ["In the lowest form found, OH2 is only loosely held, over 1.3 times the sum of the covalent radii from the centre."]}, "run_times": ["search over shapes, conformers and spins, with the learned potential OrbMol-v2, 3 runs (3 to 7 atoms): 13 to 52 s each on 4 vCPUs (AMD EPYC, Intel Xeon).", "PBE0-D3(BJ) relaxations and vibrations, in the DFT code, 3 runs (3 to 7 atoms): 7 to 522 s each on 4 vCPUs (AMD EPYC).", "single points in four functionals, with PBE0's charges and bond orders, in the DFT code, 3 runs (3 to 7 atoms): 13 to 97 s each on 4 vCPUs (AMD EPYC).", "PBE0 single points without and with spin–orbit coupling, in the DFT code, 3 runs (3 to 7 atoms): 3 to 15 s each on 4 vCPUs (AMD EPYC).", "CCSD(T) in a triple-zeta basis, and MP2 in a quadruple-zeta one, in the DFT code (7 atoms): 35 s on 16 vCPUs (AMD EPYC).", "CCSD(T) in a triple-zeta basis, and MP2 in a quadruple-zeta one, in the DFT code (4 atoms): 18 s on 8 vCPUs (AMD EPYC).", "CCSD(T) in a triple-zeta basis, and MP2 in a quadruple-zeta one, in the DFT code (3 atoms): 3 s on 4 vCPUs (AMD EPYC).", "PBE0-D3(BJ) single points of the two unrelaxed fragments, in the DFT code (4 atoms): 11 s on 4 vCPUs (AMD EPYC)."]}